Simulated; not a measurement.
{"formula": "Ag3Zn", "space_group": "P6_3/mmc", "property": "plasma frequency and Fermi velocity", "method": {"name": "r²SCAN", "program": "The DFT code and BoltzTraP2 26.3.1", "known_error": "In our tests on 28 metals, its plasma frequencies missed the measured ones by 13% in the median and were mostly too high, most of all in the magnets Fe and FeSn, at 1.7 and 2.6 times the measured."}, "notes": ["BoltzTraP2 interpolated the bands from 5568 irreducible k-points. The sums over the Fermi surface are at 300 K, without spin–orbit coupling. The plasma frequency is Drude's, unscreened. All electrons are taken to have one mean free path λ, which isn't calculated. Correlations that make electrons heavier are left out."], "values": {"plasma_frequency_eV": 7.96, "rms_fermi_velocity_1e5_m_per_s": 12.2, "resistivity_times_mean_free_path_1e-16_ohm_m2": 10.1, "lowest_plasma_frequency_eV": 7.41, "highest_plasma_frequency_eV": 8.95, "resistivity_times_mean_free_path_along_best_axis_1e-16_ohm_m2": 8.22, "resistivity_times_mean_free_path_along_worst_axis_1e-16_ohm_m2": 11.5}, "structure": {"cell": {"a": 5.723, "c": 4.64}, "sites": [["Ag", "6h", 0.8313, 0.6626, 0.25], ["Zn", "2c", "1/3", "2/3", 0.25]], "relaxed_in": "r²SCAN", "starting_structure": "a calculated one from the Materials Project"}, "ground_state": {"method": "r²SCAN", "program": "dft", "energy_above_hull_meV_per_atom": 17, "magnetic_order": "none"}, "notes_on_the_results": {"notes": ["The plasma frequency is 7.41 eV in the ab plane and 8.95 along c, with a root mean square of 7.96. On their own k-mesh, these sums have 0.27 states per eV and atom at the Fermi level.", "The resistivity times λ is 11.5 × 10⁻¹⁶ Ω m² in the ab plane and 8.22 along c, with a harmonic mean of 10.1."]}, "run_times": {"this_property": ["r²SCAN single point with band energies, 2 runs (8 atoms, 441 k-points): 13 s (bands at 60 k-points) and 19 s (bands at 152 k-points) on 4 vCPUs (AMD EPYC).", "r²SCAN single point with band energies, 16 runs (8 atoms, 441 k-points): from 8 s (bands at 330 k-points) to 18 s (bands at 928 k-points) on 16 vCPUs (AMD EPYC), summing to 3.5 min.", "BoltzTraP2, band interpolation and Boltzmann transport, 5 runs (8 atoms, 6 bands): from 12 s (60 irreducible k-points) to 56 s (2,040 irreducible k-points) on 4 vCPUs (AMD EPYC), summing to 1.9 min.", "BoltzTraP2, band interpolation and Boltzmann transport (8 atoms, 6 bands, 5,568 irreducible k-points): 5.7 min on 32 vCPUs (AMD EPYC).", "Together these used 4.1 vCPU-hours."]}}